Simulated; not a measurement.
{"formula": "C20H26N4NiO8", "space_group": "P-1", "property": "Bader charges", "method": {"name": "r²SCAN+rVV10, with Bader's analysis of the density", "program": "our DFT code", "known_error": "In our tests on over 100 crystals, our DFT code's and VASP's mean charges of an element differed by 0.01 e in the median, and by about 0.3 e at most, in perchlorates, where our DFT code's match a calculation with all the electrons."}, "notes": ["Sites are numbered by element in the order of the structure's list, and are given only where an element's atoms differ by 0.05 e or more.", "A Bader charge is not an oxidation state: in a salt it's usually smaller, and in an alloy it also counts how the atoms share the space.", "Our own script averages the atoms' charges, and gives any maximum of the density on a bond between two like atoms of a non-metal or metalloid to those atoms."], "caution": "The crystal's structure or ground state is in some doubt; see the notes after the results.", "values": {"mean_charges_e": {"N": -1.01, "H": 0.16, "Ni": 1.06, "C": 0.39, "O": -1.11}, "charges_of_unlike_sites_e": {"N1": -1.31, "N2": -0.7, "H1": 0.03, "H2": 0.08, "H3": 0.64, "H4": 0.03, "H5": 0.04, "H6": 0.06, "H7": 0.12, "H8": 0.07, "H9": 0.05, "H10": 0.65, "H11": 0.06, "H12": 0.06, "H13": 0.13, "C1": 1.5, "C2": 0.31, "C3": 0.33, "C4": 0.67, "C5": -0.03, "C6": 0.59, "C7": -0.03, "C8": 0.01, "C9": -0.04, "C10": 0.57, "O1": -1.19, "O2": -0.76, "O3": -1.25, "O4": -1.23}, "mean_basin_volumes_Å3": {"N": 11.1, "H": 5.6, "Ni": 11.7, "C": 9.0, "O": 16.0}}, "structure": {"cell": {"a": 6.253, "b": 6.863, "c": 12.391, "alpha": 91.02, "beta": 100.32, "gamma": 98.42}, "sites": [["N", "2i", 0.041, 0.7661, 0.471], ["N", "2i", 0.1989, 0.2126, 0.9709], ["H", "2i", 0.0083, 0.284, 0.6983], ["H", "2i", 0.073, 0.6963, 0.6317], ["H", "2i", 0.0589, 0.3665, 0.0516], ["H", "2i", 0.1115, 0.0738, 0.6564], ["H", "2i", 0.2143, 0.0909, 0.277], ["H", "2i", 0.2385, 0.547, 0.8207], ["H", "2i", 0.2529, 0.3131, 0.6411], ["H", "2i", 0.3501, 0.755, 0.4296], ["H", "2i", 0.2992, 0.9943, 0.4658], ["H", "2i", 0.3499, 0.416, 0.3412], ["H", "2i", 0.315, 0.7984, 0.1883], ["H", "2i", 0.3534, 0.8218, 0.5687], ["H", "2i", 0.4698, 0.3513, 0.9178], ["Ni", "1a", 0, 0, 0], ["C", "2i", 0.0481, 0.3029, 0.4447], ["C", "2i", 0.0915, 0.2258, 0.6372], ["C", "2i", 0.2743, 0.8385, 0.4844], ["C", "2i", 0.2815, 0.8526, 0.871], ["C", "2i", 0.3362, 0.69, 0.818], ["C", "2i", 0.3624, 0.2121, 0.9199], ["C", "2i", 0.3569, 0.1043, 0.238], ["C", "2i", 0.409, 0.0409, 0.8678], ["C", "2i", 0.4114, 0.9431, 0.187], ["C", "2i", 0.4846, 0.2902, 0.2353], ["O", "2i", 0.1131, 0.8247, 0.9218], ["O", "2i", 0.1845, 0.3975, 0.0128], ["O", "2i", 0.2471, 0.3606, 0.4494], ["O", "2i", 0.4389, 0.453, 0.2832]], "relaxed_in": "r²SCAN+rVV10", "starting_structure": "a measured one from the Crystallography Open Database"}, "ground_state": {"method": "r²SCAN+rVV10", "program": "our DFT code", "energy_above_hull_meV_per_atom": 228, "magnetic_order": "none"}, "notes_on_the_results": {"notes": ["The remaining notes are on the crystal's structure and ground state.", "The crystal's relaxation moved far from the starting structure.", "Its volume ends 9% smaller than in the measured structure from which it began. The calculation leaves out thermal and zero-point expansion.", "In our tests on crystals of molecules, so narrow a gap in r²SCAN+rVV10 was typically 40 to 50% narrower than HSE06's."]}, "run_times": {"this_property": ["Our DFT code, r²SCAN+rVV10 single point with Bader charges (59 atoms, 80 k-points): 91 s on 16 vCPUs (Intel Xeon)."]}}